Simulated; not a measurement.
{"formula": "Na4Sc3AlS8", "space_group": "R-3m", "property": "effective masses", "method": {"name": "r²SCAN without spin–orbit coupling or phonons, as the bare bands' conductivity masses, averaged over each edge's carriers at 300 K", "program": "The DFT code and BoltzTraP2 26.3.1", "known_error": "In our tests against HSE06 with spin–orbit coupling, r²SCAN's mean masses were 8% off for the electrons of 12 semiconductors and 13% off for the holes of nine, which were mostly too light."}, "notes": ["A carrier's mass is the harmonic mean over directions.", "The distance to the next band is the least at one k-point, among the states within 0.1 eV of the edge.", "The calculated cell is nearly 4 copies of a smaller one. That folds the bands, so the next band can be the same one, brought from another wavevector.", "The remaining notes are on the crystal's structure and ground state.", "The gap in r²SCAN is typically 20 to 30% too narrow, by our tests."], "values": {"electron_mass_mₑ": 0.55, "electron_masses_by_direction_mₑ": {"in the ab plane": 0.37, "along c": 7.3}, "electron_density_of_states_mass_mₑ": 0.85, "effective_density_of_conduction_states_at_300_K_per_cm3": 2e+19, "distance_to_the_next_conduction_band_eV": 0.33, "hole_mass_mₑ": 0.78, "hole_masses_by_direction_mₑ": {"in the ab plane": 0.54, "along c": 7.0}, "hole_density_of_states_mass_mₑ": 1.8, "effective_density_of_valence_states_at_300_K_per_cm3": 6.3e+19, "distance_to_the_next_valence_band_eV": 0.0}, "structure": {"cell": {"a": 7.431, "c": 19.677}, "sites": [["Na", "3a", 0, 0, 0], ["Na", "9e", 0.5, 0, 0], ["Sc", "9d", 0.5, 0, 0.5], ["Al", "3b", 0, 0, 0.5], ["S", "6c", 0, 0, 0.2394], ["S", "18h", 0.1602, 0.8398, 0.5706]], "relaxed_in": "r²SCAN", "starting_structure": "a calculated one from the Alexandria database"}, "ground_state": {"method": "r²SCAN", "program": "dft", "energy_above_hull_meV_per_atom": 31, "magnetic_order": "none"}, "notes_on_the_results": {"notes": ["Two bands meet at the valence top, to within 5 meV."]}, "run_times": {"this_property": ["r²SCAN single point with band energies (16 atoms, 3×3×3 k-mesh, bands at 32 k-points): 16 s on 4 vCPUs (Intel Xeon).", "r²SCAN single point with band energies, 5 runs (16 atoms, 3×3×3 k-mesh): from 11 s (bands at 156 k-points) to 35 s (bands at 320 k-points) on 16 vCPUs (Intel Xeon), summing to 93 s.", "BoltzTraP2, band interpolation and Boltzmann transport (16 atoms, 6 bands, 396 irreducible k-points): 15 s on 4 vCPUs (AMD EPYC).", "Together these used 27 vCPU-minutes."]}}